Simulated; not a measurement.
{"formula": "Ti", "space_group": "P6_3/mmc", "property": "the elastic constants, and the bulk, shear and Young's moduli", "method": {"name": "small strains, starting from the crystal as relaxed in PBEsol", "program": "our DFT code", "run_in": "PBEsol", "as_run": ["Our DFT code strained the relaxed crystal, in PBEsol."], "in_general": "The cell is strained slightly along each independent direction, its atoms are relaxed, and the elastic constants are read from the stresses, in the ground state's own method and magnetic order. The moduli are Hill's means for a dense polycrystal at 0 K. They say how a perfect crystal gives at first, and nothing of when it yields or breaks. Our DFT code, VASP or ABINIT gives the forces and stresses, and our own scripts fit the constants to them. Outside our DFT code they also relax the atoms, and they correct VASP's stress for its cutoff."}, "notes": ["Our DFT code strained the relaxed crystal, in PBEsol."], "values": {"bulk_modulus_in_GPa": 119, "shear_modulus_in_GPa": 47, "Young's_modulus_in_GPa": 125}, "structure": {"cell": {"a": 2.901, "c": 4.589}, "sites": [["Ti", "2c", "1/3", "2/3", 0.25]], "relaxed_in": "PBEsol", "starting_structure": "a measured one from the Crystallography Open Database"}, "notes_on_the_results": {"notes": ["Elastic constants in GPa (atoms relaxed under strains of about 2%, x along a and y in the plane of a and b): C₁₁ = 184, C₁₂ = 88.4, C₁₃ = 83.0, C₃₃ = 198, C₄₄ = 42.6.", "A polycrystal, by Hill's mean: bulk modulus 119 GPa, shear modulus 47.1 GPa, Young's modulus 125 GPa, Poisson's ratio 0.33."]}, "run_times": {"this_calculation": ["Our DFT code, PBEsol relaxation in a fixed cell for the elastic constants, 2 runs (2 atoms, 14,112 k-points, 1 step): 4 to 12 s each on 4 vCPUs.", "Our DFT code, PBEsol relaxation in a fixed cell for the elastic constants, 2 runs (2 atoms, 14,112 k-points): 9 s (2 steps) and 21 s (3 steps) on 16 vCPUs (AMD EPYC).", "Together these used 9.1 vCPU-minutes."]}}